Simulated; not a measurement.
{"formula": "C6H6Br2O3", "space_group": "C2/c", "property": "relaxed structure and formation energy", "method": {"name": "r²SCAN+rVV10", "program": "dft", "known_error": "On molecular and organic crystals with hydrogen in our tests, none with a Hubbard U, it put 14 formation energies 0.1 eV per atom below their measured enthalpies, and made volumes 5% too small, on average. Its competing phases and elements may have used any of our builds. Put on one zero, their energies agreed within 0.13 meV per atom in nine of ten, but about one magnetic run in fifty ended in another state."}, "notes": ["The hull is built from a list of measured and predicted phases of these elements, in the same method. Most of those were relaxed by a learned potential and then loosely by DFT, which in a few left the potential's cell as it was.", "The formation energy leaves out zero-point energy, which matters with so much hydrogen.", "The cohesive energy is relative to free atoms, and not to free molecules.", "An organic compound can lie far above the hull and still keep, since its bonds change only over high barriers.", "The groups are judged by their atoms' distances, and leave out bonds to metals.", "A label such as C1 counts that element's sites, in the structure's order.", "The formation energy is relative to graphite, H₂ molecules, O₂ molecules and solid Br₂.", "Our list of phases has no other structure of this formula, so none was compared.", "In a crystal of molecules, the gap in r²SCAN+rVV10 was typically 35 to 45% narrower than by G₀W₀ in our tests."], "structure": {"cell": {"a": 25.817, "b": 4.399, "c": 16.499, "beta": 119.81}, "sites": [["C", "8f", 0.0687, 0.1747, 0.4888], ["C", "8f", 0.0898, 0.2497, 0.4282], ["C", "8f", 0.0996, 0.0292, 0.0619], ["C", "8f", 0.1423, 0.1124, 0.4417], ["C", "8f", 0.1515, 0.1652, 0.0731], ["C", "8f", 0.1727, 0.0949, 0.0131], ["H", "8f", 0.0225, 0.5099, 0.3516], ["H", "8f", 0.028, 0.2777, 0.4798], ["H", "8f", 0.0688, 0.4166, 0.7489], ["H", "8f", 0.067, 0.4274, 0.1635], ["H", "8f", 0.0669, 0.09, 0.6419], ["H", "8f", 0.2135, 0.199, 0.0232], ["O", "8f", 0.0503, 0.4, 0.6812], ["O", "8f", 0.0612, 0.4502, 0.3577], ["O", "8f", 0.0801, 0.0959, 0.1227], ["Br", "8f", 0.1722, 0.2081, 0.3608], ["Br", "8f", 0.196, 0.4321, 0.1741]], "relaxed_in": "r²SCAN+rVV10", "before_relaxation": {"source": "a measured one from the Crystallography Open Database", "space_group": "C2/c", "cell": {"a": 26.146, "b": 4.419, "c": 17.259, "beta": 119.01}, "sites": [["C", "8f", 0.0693, 0.154, 0.4853], ["C", "8f", 0.0907, 0.218, 0.4273], ["C", "8f", 0.0986, 0.0336, 0.0568], ["C", "8f", 0.1439, 0.081, 0.4436], ["C", "8f", 0.1518, 0.1602, 0.0724], ["C", "8f", 0.1737, 0.1038, 0.0164], ["H", "8f", 0.0324, 0.4615, 0.3531], ["H", "8f", 0.0342, 0.2408, 0.4752], ["H", "8f", 0.055, 0.4841, 0.7445], ["H", "8f", 0.059, 0.4039, 0.163], ["H", "8f", 0.0678, 0.0903, 0.6386], ["H", "8f", 0.209, 0.1908, 0.0273], ["O", "8f", 0.0507, 0.4284, 0.6892], ["O", "8f", 0.0628, 0.399, 0.3559], ["O", "8f", 0.0755, 0.0803, 0.1123], ["Br", "8f", 0.1743, 0.1605, 0.3666], ["Br", "8f", 0.1935, 0.4128, 0.173]]}}, "values": {"formation_energy_eV_per_atom": -0.394, "energy_above_hull_meV_per_atom": 215, "cohesive_energy_eV_per_atom": 4.62, "band_gap_eV": 3.3, "gap_is_direct": false, "least_direct_gap_eV": 3.76, "density_g_per_cm3": 2.34, "volume_Å3_per_atom": 11.96, "magnetic_order": "none", "covalent_groups_of_non_metals_per_formula_unit": {"C6H4Br2O2": 1, "H2O": 1}, "dimensions_of_bonding": 0, "is_polar": false, "nearest_neighbours_Å": {"H–O": 0.98, "C–H": 1.08, "C–O": 1.35, "C–C": 1.38, "C–Br": 1.89}, "neighbours": {"C1 and C6": "1 H at 1.08 Å and 2 C at 1.38 to 1.40 Å (C–C–C 120 to 121°)", "C2 and C3": "1 O at 1.35 to 1.36 Å and 2 C at 1.39 to 1.40 Å", "C4 and C5": "2 C at 1.38 to 1.40 Å (120 to 121° apart) and 1 Br at 1.89 Å", "H1, H4 and H5": "1 O at 0.99 to 1.00 Å, facing 1 O at 1.65 to 1.72 Å (O–H···O 167 to 176°)", "H2 and H6": "1 C at 1.08 Å", "H3": "1 O at 0.98 Å, facing 1 O at 1.99 Å (O–H···O 148°)", "O1": "2 H at 0.98 and 0.99 Å (104° apart)", "O2 and O3": "1 H at 0.99 to 1.00 Å and 1 C at 1.35 to 1.36 Å", "Br1 and Br2": "1 C at 1.89 Å"}, "lowest_mixture_of_other_formulas": [{"formula": "(H3O)Br", "space_group": "R3m", "share_of_atoms": 0.588, "formation_energy_eV_per_atom": -0.827, "structure_is_from": "the Materials Project"}, {"formula": "C", "share_of_atoms": 0.324}, {"formula": "CO2", "space_group": "Pa-3", "share_of_atoms": 0.088, "formation_energy_eV_per_atom": -1.384, "structure_is_from": "the Materials Project"}], "energy_above_that_mixture_meV_per_atom": 215}, "measured": ["The calculation began from the structure of COD 2212784 (doi:10.1107/S1600536807008781).", "Measured: volume 12.82 Å³/atom (293 K, diffraction)."], "notes_on_the_results": {"notes": ["DFT reaches this structure both by itself and after a learned potential has taken the relaxation's first steps. No distortion of lower symmetry was looked for, except any that an order of spins or orbitals brings, so the crystal may be unstable against one.", "Its volume ends 7% smaller than in the measured structure from which it began. The calculation leaves out thermal and zero-point expansion.", "The strongest bonds, judged by their lengths, form separate C₆H₄O₂Br₂ and H₂O groups, and the shortest contact between those is H–O at 1.65 Å. Between atoms other than H it is O–O at 2.65 Å.", "The relaxed crystal is itself among the listed phases, and the Materials Project or the COD lists a sample in its space group.", "No moments survive from a start with parallel spins.", "The band gap is indirect, from the zone-boundary point k = (0.5, 0.5, 0) to Γ. The least direct gap lies at the zone-boundary point k = (0.5, 0.5, 0). Here k is in the reciprocal axes of the conventional cell."]}, "run_times": {"relaxation_and_ground_state": ["The learned potential PET-MAD, first guess at the structure, which DFT may not use (68 atoms): 45 s on 4 vCPUs (AMD EPYC).", "r²SCAN+rVV10 single point, 2 runs (68 atoms, 15 k-points, spin-polarised): 16 to 27 s each on 16 vCPUs.", "r²SCAN+rVV10 relaxation, 4 runs (68 atoms): from 13 s (60 k-points, 2 steps) to 49 s (12 k-points, 8 steps) on 16 vCPUs, summing to 1.7 min.", "r²SCAN+rVV10 single point with band energies, 2 runs (68 atoms, 20 k-points): 15 s (bands at 13 k-points) and 97 s (bands at 44 k-points) on 16 vCPUs.", "Together these used 71 vCPU-minutes."]}}